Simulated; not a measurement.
{"formula": "ScHfS3", "space_group": "P2_1/m", "property": "relaxed structure and formation energy", "method": {"name": "r²SCAN", "program": "dft", "known_error": "On compounds other than oxides and halides in our tests, it missed measured formation enthalpies by 0.06 eV per atom and volumes by 1.6% on average. Its competing phases and elements may have used any of our builds. Put on one zero, their energies agreed within 0.13 meV per atom in nine of ten, but about one magnetic run in fifty ended in another state."}, "notes": ["A learned potential took the relaxation's first steps, and DFT finished it. No distortion of lower symmetry was looked for, except any that an order of spins or orbitals brings, so the crystal may be unstable against one.", "The values with spin–orbit coupling rest on a further run, with no atom moved. All the others leave it out.", "The hull is built from a list of measured and predicted phases of these elements, in the same method. Most of those were relaxed by a learned potential and then loosely by DFT, which in a few left the potential's cell as it was.", "In our tests the cohesive energies of 22 transition metals missed by 0.4 eV per atom on average, and a compound carries its elements' errors in proportion.", "The states at the Fermi level are averaged over about 0.1 eV.", "A label such as S1 counts that element's sites, in the structure's order.", "The formation energy is relative to hcp Sc (ferromagnetic in r²SCAN, unlike the real metal; the moments lower that metal by about 40 meV per Sc atom), hcp Hf and orthorhombic S₈.", "Our list of phases has no other structure of this formula, so none was compared."], "structure": {"cell": {"a": 6.454, "b": 3.643, "c": 9.15, "beta": 102.82}, "sites": [["Sc", "2e", 0.2309, 0.25, 0.4816], ["Hf", "2e", 0.3621, 0.25, 0.8456], ["S", "2e", 0.5455, 0.25, 0.3392], ["S", "2e", 0.7404, 0.25, 0.9938], ["S", "2e", 0.9888, 0.25, 0.6721]], "relaxed_in": "r²SCAN", "before_relaxation": {"source": "a calculated one from the Alexandria database", "space_group": "P2_1/m", "cell": {"a": 6.493, "b": 3.642, "c": 9.183, "beta": 103.3}, "sites": [["Sc", "2e", 0.2302, 0.25, 0.4823], ["Hf", "2e", 0.3656, 0.25, 0.8472], ["S", "2e", 0.5421, 0.25, 0.338], ["S", "2e", 0.7436, 0.25, 0.9961], ["S", "2e", 0.9907, 0.25, 0.6718]]}}, "values": {"formation_energy_eV_per_atom": -1.93, "energy_above_hull_meV_per_atom": 62, "cohesive_energy_eV_per_atom": 5.78, "band_gap_eV": 0.0, "states_at_fermi_level_per_eV_per_atom": 0.54, "unenhanced_sommerfeld_coefficient_mJ_per_K2_per_mol_of_atoms": 1.27, "density_g_per_cm3": 5.06, "volume_Å3_per_atom": 20.98, "magnetic_order": "none", "formation_energy_with_spin_orbit_eV_per_atom": -1.928, "band_gap_with_spin_orbit_eV": 0.0, "states_at_fermi_level_with_spin_orbit_per_eV_per_atom": 0.54, "dimensions_of_bonding": 3, "is_polar": false, "nearest_neighbours_Å": {"Hf–S": 2.52, "Sc–S": 2.53}, "neighbours": {"Sc": "6 S at 2.53 to 2.65 Å and 1 Hf at 3.25 Å [ScS₆ octahedron, angles 85 to 97°]", "Hf": "6 S (3 at 2.52, 1 at 2.57 and 2 at 2.64 Å) and 1 Sc at 3.25 Å [HfS₆ octahedron, angles 85 to 93°]", "S1": "2 Hf at 2.64 Å and 3 Sc (1 at 2.64 and 2 at 2.65 Å)", "S2": "3 Hf at 2.52 Å", "S3": "3 Sc (2 at 2.53 and 1 at 2.59 Å) and 1 Hf at 2.57 Å"}, "shortest_distances_of_other_pairs_Å": {"Hf–Hf": 3.5, "Sc–Sc": 3.57}, "lowest_mixture_of_other_formulas": [{"formula": "ScHf4S8", "space_group": "R-3m", "share_of_atoms": 0.65, "formation_energy_eV_per_atom": -1.87, "structure_is_by_analogy": true}, {"formula": "Sc3S4", "space_group": "C2/m", "share_of_atoms": 0.35, "formation_energy_eV_per_atom": -2.217, "structure_is_by_analogy": true}], "energy_above_that_mixture_meV_per_atom": 62}, "notes_on_the_results": {"notes": ["Through its 6 S, Sc shares a face with 1 Hf, edges with 6 Sc, and corners with 6 Hf. Through its 6 S, Hf shares a face with 1 Sc, edges with 4 Hf, and corners with 6 Sc.", "No lower state came from starting with parallel or opposed spins."]}, "run_times": {"relaxation_and_ground_state": ["The learned potential PET-MAD, first guess at the structure, which DFT may not use (10 atoms): 15 s on 4 vCPUs (AMD EPYC).", "r²SCAN single point, 5 runs (10 atoms): from 13 s (168 k-points, light settings) to 19 s (48 k-points, spin-polarised) on 4 vCPUs (AMD EPYC), summing to 80 s.", "r²SCAN single point, 9 runs: from 8 s (10 atoms, 150 k-points, spin-polarised, light settings) to 21 s (20 atoms, 80 k-points, spin-polarised, light settings) on 16 vCPUs (AMD EPYC), summing to 2.0 min.", "r²SCAN relaxation (10 atoms, 168 k-points, 6 steps): 15 s on 16 vCPUs (AMD EPYC).", "r²SCAN single point with band energies (10 atoms, 216 k-points, bands at 306 k-points): 9 s on 16 vCPUs (AMD EPYC).", "r²SCAN single point with density of states (10 atoms, 96 k-points, 768-point k-mesh for the density of states): 10 s on 16 vCPUs (AMD EPYC).", "r²SCAN+SOC single point with density of states (10 atoms, 96 k-points, 768-point k-mesh for the density of states): 39 s on 16 vCPUs (AMD EPYC).", "Together these used 58 vCPU-minutes."]}}